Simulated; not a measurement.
{"title": "F* + H* → HF(g), at the two atoms of one dimer (Ge–F and Sn–H) on otherwise H-covered Ge(001)-2×1", "sort": "recombinative desorption", "process": "epitaxy on Ge from the vapour, or its doping, pretreatment or contamination", "equation": "F* + H* → HF(g)", "surface": "H-covered Ge(001)-2×1: rows of dimers, eight to a cell. Each dangling bond bears H, except at the reacting site. The site is the two atoms of one dimer (Ge and Sn), of which the first bears F and the second H. In the equation, * marks a group on the surface.", "series": [{"series": "recombinative desorption, as the reaction changes (crystal: Ge; face: (001)-2×1; cover of the other sites: H; site: the two atoms of one dimer; site's atoms: Ge and Sn)", "what_changes": "the reaction", "here": "F* + H* → HF(g), at the two atoms of one dimer (Ge–F and Sn–H)"}, {"series": "recombinative desorption, as the site's atoms change (reaction: F* + H* → HF(g); crystal: Ge; face: (001)-2×1; cover of the other sites: H; site: the two atoms of one dimer)", "what_changes": "the site's atoms", "here": "at the two atoms of one dimer (Ge–F and Sn–H)"}, {"series": "recombinative desorption, as the cover of the other sites changes (reaction: F* + H* → HF(g); crystal: Ge; face: (001)-2×1; at the two atoms of one dimer (Ge–F and Sn–H))", "what_changes": "the cover of the other sites", "here": "H"}, {"series": "recombinative desorption, as the face changes (reaction: F* + H* → HF(g); crystal: Ge; cover of the other sites: H; site's atoms: Ge and Sn)", "what_changes": "the face", "here": "(001)-2×1, at the two atoms of one dimer (Ge–F and Sn–H)"}, {"series": "recombinative desorption, as the site changes (reaction: F* + H* → HF(g); crystal: Ge; face: (001)-2×1; cover of the other sites: H; site's atoms: Ge and Sn)", "what_changes": "the site", "here": "at the two atoms of one dimer (Ge–F and Sn–H)"}], "method": {"slab": "The slab has 7 atomic layers, and was built at the bulk's r²SCAN+rVV10 lattice constants. Its lowest two layers are held, as is the underside's ending of H. The top's reconstruction and cover were chosen, and weren't tested against others. For this record DFT relaxed all but the 64 held atoms of the slab's 160 (SnGe₁₁₁H₄₇F), in a periodic cell of 16.00 by 16.00 Å at 90° (2.56 nm²) that is 25 Å high.", "dft": "Plane-wave PAW DFT in our DFT code, with a cutoff of 570 eV (around which the plane waves fade out), the single k-point (0.25, 0.25), Gaussian smearing of 0.02 eV and a dipole correction. Each gas is one molecule in a box, at the same cutoff. Structures were converged on r²SCAN+rVV10's own forces, to 0.03 eV/Å unless a doubt says otherwise, by our optimiser, in which a learned potential only chooses the next point. Each energy is then a single point with a search for lower electronic states, magnetic ones included. The values in HSE06-D3(BJ), rev-vdW-DF2 and RPBE are such single points on r²SCAN+rVV10's structures, and not those methods' own minima or saddles. RPBE has no dispersion term, so can put a state that dispersion binds, as it does a large adsorbed molecule, far too high.", "search": "Paths were searched with the potential PET-MAD (PET-MAD-S 1.6, learned from r²SCAN without spin), with D3(BJ) added. From 3 choices of reacting atoms it relaxed 189 poses with the bonds half made, tried to climb from 3 of them to saddles, and drove the bonds from 20 other starts, and found 23 paths, repeats included. One of the lowest paths was then tried in DFT. Each saddle has a negative curvature in DFT, and was followed down on both sides. A lower path, or another reaction altogether, may exist.", "clusters": "A value “on a cluster” is the slab's in HSE06-D3(BJ), plus the named method's less HSE06-D3(BJ)'s on H13FGe8Sn, which is cut from each structure around the reacting atoms, with H on its 12 cut bonds. A gas is its own cluster. Those runs are our DFT code's, all-electron and scalar-relativistic, with the functionals in x2c-TZVPPall with added diffuse functions, and with no counterpoise correction. Whatever the cluster leaves out, such as most of a molecule's binding by dispersion, stays the hybrid's. As a test of the cut, the change from r²SCAN+rVV10 to HSE06-D3(BJ) in the barrier differs by 0.02 eV between cluster and slab, or 1% of that value.", "zero_point_terms": "They are harmonic, from the vibrations of 8 atoms at and around the reacting bonds, with all the others held. Each is for r²SCAN+rVV10's own states, and needn't suit a method whose value is between others.", "warnings": "The optimiser's points go through the program's interface for dynamics, which can warn of a trajectory's energy whenever the search jumps to an unrelated structure. A real change of electronic state at a given structure shows against its single point, and is then listed as a doubt."}, "known_errors": ["This sort of step missed our check against measurements. Against 6 measured barriers to the desorption of H₂ from Si, Ge and diamond, and of HCl and HBr from Ge, with zero-point terms added and the lowest of our mechanisms for each, r²SCAN+rVV10 was off by 0.33 eV on average (15% of their mean size), and too high in 4. On the same structures the error was 0.34 eV (15%) in HSE06-D3(BJ), 0.43 eV (19%) in rev-vdW-DF2, 0.49 eV (21%) in RPBE. Of 8 differences over 0.3 eV between those cases, r²SCAN+rVV10 had the right sign in 8, and was off by 0.63 eV (39%) on average. Most of the references rest on desorption peaks with an assumed prefactor, and are uncertain by about 15%. The largest misses, on diamond, are each for one mechanism. ", "In 94 random steps of this kind, a second search with two to four times the tries found a path more than 0.1 eV lower, or one with no barrier, in 6, where barriers averaged 1.0 eV. Six slower ones hadn't ended, and neither search can find a mechanism that wasn't among its routes.", "On our structures, mostly of non-metals, VASP's single points repeated 133 of r²SCAN+rVV10's barriers to 0.008 eV on average (1% of their mean size), and 159 reaction energies to 0.012 eV (1%). A finer k-mesh moved such values by under 0.01 eV on average (under 1%), and by 0.17 eV at most.", "Energies are electronic ones, extrapolated to no smearing, with no zero-point, thermal or entropy terms and no spin–orbit coupling. They hold for this slab and coverage, and the slab's size wasn't varied for this case."], "reacting_bonds": {"site_and_mechanism": "the two groups join and leave", "bonds_to_form": ["F159–H160"], "bonds_to_break": ["Sn12–H160"], "bonds_free_to_break_or_stay": ["Ge11–F159"]}, "outcome": "One saddle was found on the path.", "values": [{"quantity": "barrier", "definition": "The energy of the saddle less that of the surface before the step.", "eV": {"r²SCAN+rVV10": 1.67, "HSE06-D3(BJ)": 1.76, "rev-vdW-DF2": 1.43, "RPBE": 1.53, "ωB97M-V on a cluster": 1.93}, "agreement": "The slab's 3 methods with dispersion span 0.33 eV, or 20% of r²SCAN+rVV10's value.", "zero_point_term_to_add_eV": {"r²SCAN+rVV10": -0.07}}, {"quantity": "reverse barrier", "definition": "The energy of the saddle less that of the path's end.", "eV": {"r²SCAN+rVV10": 0.53, "HSE06-D3(BJ)": 0.75, "rev-vdW-DF2": 0.61, "RPBE": 0.74, "ωB97M-V on a cluster": 0.76}, "agreement": "The slab's 3 methods with dispersion span 0.22 eV, or 42% of r²SCAN+rVV10's value.", "zero_point_term_to_add_eV": {"r²SCAN+rVV10": -0.13}}, {"quantity": "reaction energy", "definition": "The energy of the products apart less that of the surface before the step. It's negative where the step releases energy. The surface after is the lowest of 3 relaxed forms.", "eV": {"r²SCAN+rVV10": 1.4, "HSE06-D3(BJ)": 1.23, "rev-vdW-DF2": 1.0, "RPBE": 0.8, "ωB97M-V on a cluster": 1.43}, "agreement": "The slab's 3 methods with dispersion agree on the sign, and span 0.40 eV, or 29% of r²SCAN+rVV10's value. RPBE, without dispersion, has the same sign as r²SCAN+rVV10.", "zero_point_term_to_add_eV": {"r²SCAN+rVV10": 0.02}}, {"quantity": "reaction energy before anything leaves", "definition": "The energy of the path's end less that of the surface before the step.", "eV": {"r²SCAN+rVV10": 1.14, "HSE06-D3(BJ)": 1.01, "rev-vdW-DF2": 0.82, "RPBE": 0.79, "ωB97M-V on a cluster": 1.16}, "agreement": "The slab's 3 methods with dispersion agree on the sign, and span 0.32 eV, or 28% of r²SCAN+rVV10's value. RPBE, without dispersion, has the same sign as r²SCAN+rVV10.", "zero_point_term_to_add_eV": {"r²SCAN+rVV10": 0.06}}, {"quantity": "desorption energy of what leaves", "definition": "The energy of the products apart less that of the path's end. It includes the surface's relaxation afterwards, and no barrier to it was searched for.", "eV": {"r²SCAN+rVV10": 0.26, "HSE06-D3(BJ)": 0.22, "rev-vdW-DF2": 0.18, "RPBE": 0.01, "ωB97M-V on a cluster": 0.27}, "agreement": "The slab's 3 methods with dispersion agree on the sign, and span 0.08 eV, or 31% of r²SCAN+rVV10's value.", "zero_point_term_to_add_eV": {"r²SCAN+rVV10": -0.05}}], "rate_constants": {"about": "log₁₀ of rates in s⁻¹ over one saddle at one site, by harmonic transition-state theory. Each takes its method's energies, and r²SCAN+rVV10's quantum vibrations of the atoms that the zero-point terms cover, with those under 50 cm⁻¹ raised to that. The spread is that of the methods with dispersion. It isn't the whole error, since tunnelling, other paths, anharmonic motion and the other atoms' entropy are left out. None is given where a barrier is too low for the theory, or from a molecule that the method binds by under 3kT. They haven't been checked against measurements, and aren't rates of growth or etching.", "tables": [{"of": "From the surface before the step over the saddle.", "rates": [{"celsius": 300, "log10_per_second": {"r²SCAN+rVV10": -1.2, "HSE06-D3(BJ)": -2.0, "rev-vdW-DF2": 0.9, "RPBE": 0.1, "ωB97M-V on a cluster": -3.5}, "spread_in_decades": 4.4}, {"celsius": 400, "log10_per_second": {"r²SCAN+rVV10": 0.9, "HSE06-D3(BJ)": 0.3, "rev-vdW-DF2": 2.7, "RPBE": 2.0, "ωB97M-V on a cluster": -1.0}, "spread_in_decades": 3.7}, {"celsius": 500, "log10_per_second": {"r²SCAN+rVV10": 2.5, "HSE06-D3(BJ)": 1.9, "rev-vdW-DF2": 4.1, "RPBE": 3.4, "ωB97M-V on a cluster": 0.8}, "spread_in_decades": 3.3}]}, {"of": "Backwards from the path's end over the saddle. The molecule can desorb instead, so this doesn't rank gases by how readily they react.", "rates": [{"celsius": 300, "log10_per_second": {"r²SCAN+rVV10": 7.9, "HSE06-D3(BJ)": 6.0, "rev-vdW-DF2": null, "RPBE": null, "ωB97M-V on a cluster": 5.9}}, {"celsius": 400, "log10_per_second": {"r²SCAN+rVV10": 8.4, "HSE06-D3(BJ)": 6.8, "rev-vdW-DF2": null, "RPBE": null, "ωB97M-V on a cluster": 6.7}}, {"celsius": 500, "log10_per_second": {"r²SCAN+rVV10": 8.8, "HSE06-D3(BJ)": null, "rev-vdW-DF2": null, "RPBE": null, "ωB97M-V on a cluster": 7.3}}]}]}, "states": {"about": "All of these are r²SCAN+rVV10's, unless a key names another method. An atom's number is its place in the cell, and a bonded neighbour is any atom within about 1.3 times the sum of the covalent radii, which at a saddle can be a mere contact. Energies count from the surface before the step, with any arriving gas far away. An imaginary wavenumber is from DFT's curvature along a direction that the optimiser's model gave, so its size is a lower limit. Stiff vibrations are the harmonic ones above 1300 cm⁻¹, of the atoms around the reacting bonds alone. Bader's charges are left out where their basins were doubtful, and on a slab with covalent bonds between like atoms, where their signs can mislead. Löwdin's are on another scale, and are too positive by the electrons that their orbitals miss, as their mean shows. A slab's gap and edges are those of the whole thin slab at its k-points, surface states and underside included, so they aren't the material's own. Those points omit Γ, so they can overstate even the slab's gap, and serve only to compare states. Where a molecule has no bound empty level, its LUMO is a state of its box. The dipole is the whole cell's, and is positive where its positive end is on top.", "in_order": [{"state": "the surface before the step", "is": "a minimum", "energy_eV": 0.0, "lengths_Å": {"F159–H160": 4.06, "Sn12–H160": 1.72, "Ge11–F159": 1.76}, "stiff_vibrations_per_cm": [1861], "bonded_neighbours_Å": {"Ge11": "F159 1.76, Ge23 2.45, Ge27 2.45, Sn12 2.68", "Sn12": "H160 1.72, Ge28 2.61, Ge24 2.61, Ge11 2.68", "F159": "Ge11 1.76", "H160": "Sn12 1.72"}, "loewdin_charges_e": {"Ge11": 0.53, "Sn12": 0.32, "F159": -0.49, "H160": -0.06, "mean of all atoms": 0.03}, "gap_eV": {"r²SCAN+rVV10": 1.78, "HSE06-D3(BJ)": 2.17}, "band_edges_from_the_vacuum_eV": {"r²SCAN+rVV10": {"highest_filled": -5.25, "lowest_empty": -3.47}, "HSE06-D3(BJ)": {"highest_filled": -5.43, "lowest_empty": -3.26}}, "dipole_e_Å": 0.0}, {"state": "the path's start", "is": "a minimum", "energy_eV": 0.0, "lengths_Å": {"F159–H160": 4.04, "Sn12–H160": 1.72, "Ge11–F159": 1.76}}, {"state": "the saddle", "is": "a saddle", "energy_eV": 1.67, "lengths_Å": {"F159–H160": 1.29, "Sn12–H160": 1.97, "Ge11–F159": 1.98}, "angles_deg": {"Sn12–H160–F159": 139, "Ge11–F159–H160": 85}, "imaginary_wavenumber_per_cm": 1118, "bonded_neighbours_Å": {"Ge11": "F159 1.98, Ge27 2.44, Ge23 2.44, Sn12 2.69", "Sn12": "H160 1.97, Ge24 2.64, Ge28 2.64, Ge11 2.69", "F159": "Ge11 1.98", "H160": "Sn12 1.97"}, "loewdin_charges_e": {"Ge11": 0.38, "Sn12": 0.07, "F159": -0.43, "H160": 0.23, "mean of all atoms": 0.03}, "gap_eV": {"r²SCAN+rVV10": 1.79, "HSE06-D3(BJ)": 2.18}, "dipole_e_Å": 0.07}, {"state": "the path's end", "is": "a minimum", "energy_eV": 1.14, "lengths_Å": {"F159–H160": 0.94, "Sn12–H160": 2.9, "Ge11–F159": 2.59}, "stiff_vibrations_per_cm": [3768], "bonded_neighbours_Å": {"Ge11": "Ge27 2.43, Ge23 2.43, Sn12 2.73", "Sn12": "Ge28 2.69, Ge24 2.69, Ge11 2.73", "F159": "H160 0.94", "H160": "F159 0.94"}, "loewdin_charges_e": {"Ge11": 0.21, "Sn12": -0.01, "F159": -0.42, "H160": 0.49, "mean of all atoms": 0.03}, "gap_eV": {"r²SCAN+rVV10": 1.4, "HSE06-D3(BJ)": 1.79}, "dipole_e_Å": 0.21}, {"state": "the surface after the step", "is": "a minimum", "bonded_neighbours_Å": {"Ge11": "Ge27 2.43, Ge23 2.43, Sn12 2.73", "Sn12": "Ge28 2.71, Ge24 2.71, Ge11 2.73"}, "loewdin_charges_e": {"Ge11": 0.16, "Sn12": 0.08, "mean of all atoms": 0.03}, "gap_eV": {"r²SCAN+rVV10": 1.04, "HSE06-D3(BJ)": 1.43}, "band_edges_from_the_vacuum_eV": {"r²SCAN+rVV10": {"highest_filled": -5.07, "lowest_empty": -4.02}, "HSE06-D3(BJ)": {"highest_filled": -5.22, "lowest_empty": -3.79}}, "dipole_e_Å": 0.17}, {"state": "the leaving gas", "is": "a molecule of HF", "lengths_Å": {"F159–H160": 0.92}, "stiff_vibrations_per_cm": [4095], "bonded_neighbours_Å": {"F159": "H160 0.92", "H160": "F159 0.92"}, "loewdin_charges_e": {"F159": -0.46, "H160": 0.53, "mean of all atoms": 0.04}, "homo_lumo_gap_eV": {"r²SCAN+rVV10": 9.74, "HSE06-D3(BJ)": 10.74}}]}, "structures": {"about": "Positions in Å of the reacting groups and the atoms that hold them, with the vacuum along +z. The slab is periodic in its plane, so two bonded atoms may be printed a cell apart. The minima and saddles are r²SCAN+rVV10's.", "the path's start": "Ge11 8.65 8.00 15.33; Sn12 11.32 8.00 15.55; Ge23 8.09 5.97 14.08; Ge24 11.92 5.93 14.08; Ge27 8.09 10.03 14.08; Ge28 11.92 10.07 14.08; F159 7.87 8.00 16.91; H160 11.89 8.00 17.17", "the saddle": "Ge11 8.88 8.00 15.10; Sn12 11.50 8.00 15.72; Ge23 8.08 5.94 14.09; Ge24 11.92 5.96 14.10; Ge27 8.08 10.06 14.09; Ge28 11.92 10.04 14.11; F159 8.76 8.00 17.08; H160 10.05 8.00 17.05", "the path's end": "Ge11 8.97 8.00 15.04; Sn12 11.55 8.00 15.95; Ge23 8.08 5.96 14.07; Ge24 11.92 6.05 14.13; Ge27 8.08 10.04 14.07; Ge28 11.92 9.96 14.14; F159 8.34 7.99 17.55; H160 9.26 7.99 17.72"}, "run_times": ["relaxations with the learned potential PET-MAD and D3(BJ) (160 atoms): 48 s on 8 vCPUs (AMD EPYC).", "search for the step's paths with the learned potential PET-MAD and D3(BJ) (160 atoms): 3,193 s on 16 vCPUs (AMD EPYC).", "r²SCAN+rVV10 relaxation in our DFT code, with the learned potential PET-MAD choosing the steps, 4 runs (158 to 160 atoms): 129 to 324 s each on 16 vCPUs (AMD EPYC, Intel Xeon).", "r²SCAN+rVV10 single point in our DFT code, with a search for lower electronic states, 8 runs (158 to 160 atoms): 442 to 910 s each on 16 vCPUs (AMD EPYC, AMD EPYC 9755, Intel Xeon).", "r²SCAN+rVV10 search for saddles and their ends in our DFT code, with the learned potential PET-MAD choosing the steps (160 atoms): 1,904 s on 16 vCPUs (Intel Xeon).", "r²SCAN+rVV10 relaxation of a molecule in our DFT code, with the learned potential PET-MAD choosing the steps (2 atoms): 35 s on 8 vCPUs (Intel Xeon).", "r²SCAN+rVV10 single point of a molecule in our DFT code, with a search for lower electronic states (2 atoms): 13 s on 8 vCPUs (AMD EPYC).", "rev-vdW-DF2 single point of a molecule in our DFT code, with a search for lower electronic states (2 atoms): 10 s on 8 vCPUs (AMD EPYC).", "RPBE single point of a molecule in our DFT code, with a search for lower electronic states (2 atoms): 6 s on 8 vCPUs (AMD EPYC).", "HSE06-D3(BJ) single point of a molecule in our DFT code, with a search for lower electronic states (2 atoms): 10 s on 8 vCPUs (AMD EPYC).", "rev-vdW-DF2 single point in our DFT code, with a search for lower electronic states (160 atoms): 603 s on 16 vCPUs (Intel Xeon).", "RPBE single point in our DFT code, with a search for lower electronic states (160 atoms): 277 s on 16 vCPUs (Intel Xeon).", "HSE06-D3(BJ) single point in our DFT code, with a search for lower electronic states (160 atoms): 46 s on one H100.", "rev-vdW-DF2 single points on 3 structures in our DFT code, with a search for lower electronic states (160 atoms): 1,989 s on 16 vCPUs (Intel Xeon).", "RPBE single points on 3 structures in our DFT code, with a search for lower electronic states (160 atoms): 1,114 s on 16 vCPUs (Intel Xeon).", "HSE06-D3(BJ) single points on 3 structures in our DFT code, with a search for lower electronic states (160 atoms): 132 s on one H100.", "r²SCAN+rVV10 force constants by finite differences in our DFT code, 4 runs (158 to 160 atoms): 1,210 to 4,513 s each on 16 vCPUs (AMD EPYC, Intel Xeon).", "r²SCAN+rVV10 force constants by finite differences in our DFT code (2 atoms): 23 s on 8 vCPUs (AMD EPYC).", "single points of a molecule or a capped cluster in HSE06-D3(BJ), ωB97M-V, r²SCAN+rVV10, in a triple-zeta basis, in our DFT code, 3 runs (23 atoms): 34 to 62 s each on 16 vCPUs (AMD EPYC, Intel Xeon).", "single points of a molecule or a capped cluster in HSE06-D3(BJ), ωB97M-V, r²SCAN+rVV10, in a triple-zeta basis, in our DFT code, 2 runs (2 to 21 atoms): 10 to 94 s each on 8 vCPUs (Intel Xeon)."]}